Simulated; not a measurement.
{"formula": "TaNb5Rh2", "space_group": "P-4m2", "property": "plasma frequency and Fermi velocity", "method": {"name": "r²SCAN", "program": "The DFT code and BoltzTraP2 26.3.1", "known_error": "In our tests on 28 metals, its plasma frequencies missed the measured ones by 13% in the median and were mostly too high, most of all in the magnets Fe and FeSn, at 1.7 and 2.6 times the measured."}, "notes": ["BoltzTraP2 interpolated the bands from 150 irreducible k-points. The sums over the Fermi surface are at 300 K, without spin–orbit coupling. The plasma frequency is Drude's, unscreened. All electrons are taken to have one mean free path λ, which isn't calculated. Correlations that make electrons heavier are left out."], "values": {"plasma_frequency_eV": 3.7, "rms_fermi_velocity_1e5_m_per_s": 4.24, "resistivity_times_mean_free_path_1e-16_ohm_m2": 15.9, "lowest_plasma_frequency_eV": 3.63, "highest_plasma_frequency_eV": 3.74, "resistivity_times_mean_free_path_along_best_axis_1e-16_ohm_m2": 15.7, "resistivity_times_mean_free_path_along_worst_axis_1e-16_ohm_m2": 16.0}, "structure": {"cell": {"a": 5.136, "c": 5.168}, "sites": [["Ta", "1a", 0, 0, 0], ["Nb", "1d", 0, 0, 0.5], ["Nb", "4k", 0.2494, 0.5, 0.2495], ["Rh", "2g", 0, 0.5, 0.7521]], "relaxed_in": "r²SCAN", "starting_structure": "a calculated one from the Open Quantum Materials Database"}, "ground_state": {"method": "r²SCAN", "program": "dft", "energy_above_hull_meV_per_atom": 0, "magnetic_order": "none"}, "notes_on_the_results": {"notes": ["The plasma frequency is 3.74 eV in the ab plane and 3.63 along c, with a root mean square of 3.70. On their own k-mesh, these sums have 0.50 states per eV and atom at the Fermi level.", "The resistivity times λ is 16.0 × 10⁻¹⁶ Ω m² in the ab plane and 15.7 along c, with a harmonic mean of 15.9."]}, "run_times": {"this_property": ["r²SCAN single point with band energies, 2 runs (8 atoms, 320 k-points): 19 s (bands at 70 k-points) and 26 s (bands at 150 k-points) on 4 vCPUs (AMD EPYC).", "r²SCAN single point with band energies (8 atoms, 320 k-points, bands at 320 k-points): 18 s on 16 vCPUs (AMD EPYC).", "BoltzTraP2, band interpolation and Boltzmann transport, 2 runs (8 atoms, 9 bands): 6 s (70 irreducible k-points) and 6 s (150 irreducible k-points) on 4 vCPUs (AMD EPYC).", "Together these used 8.6 vCPU-minutes."]}}